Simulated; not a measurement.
{"formula": "BaSrMg2Ge2", "space_group": "P4mm", "property": "orbital make-up of the electronic states", "method": {"name": "r²SCAN, with Löwdin's projections of the states", "program": "our DFT code", "known_error": "In our tests on 61 crystals, our DFT code and VASP agreed within 0.05 eV on a centre and 1 point on a share nine times in ten, but another choice of orbitals often changes a share by 10 to 60% of itself, and typically moves a centre by 0.1 eV, or by 0.3 for an early metal's d and 0.7 for a metal's p."}, "notes": ["Our DFT code projects the states on free atoms' orbitals, made orthogonal by Löwdin's method, and our own script averages over energy, so counts and shares are approximate.", "A shell's centre is the mean energy of the middle 80% of its filled states, over all its element's atoms, and its marks are the means around their 10% and 90% points. Its count includes its share of the bonds, so a formally empty shell has one too.", "Energies are from the Fermi level, and states are counted down to −17 eV. A shell may have gaps between its marks, so its centre is a mean and needn't be a level. Weight in a distant band can pull a mark far out, and the centre too.", "Densities of states are of both spins, and are converged to about 5%, except beside narrow peaks and in dips. Those at the Fermi level are averaged over about 0.1 eV, so beside a steep edge they take in its tail.", "The rest of the states lies in shells that aren't named, such as most elements' outer s, or in no orbital, as between the atoms. Most metals' empty p shells aren't projected on, so their neighbours' counts and shares take in part of that weight.", "The empty d shells of Ba and Sr are projected on for the shares, and not for the counts.", "The d shells of Ba and Sr are wide enough to take in part of the neighbours' states, so their weight at the Fermi level can be too high.", "These states are calculated without spin–orbit coupling, which would split Ba 5p."], "structure": {"cell": {"a": 4.617, "c": 7.762}, "sites": [["Ba", "1a", 0, 0, 0], ["Sr", "1b", 0.5, 0.5, 0.3253], ["Mg", "2c", 0.5, 0, 0.656], ["Ge", "1a", 0, 0, 0.4428], ["Ge", "1b", 0.5, 0.5, 0.865]], "relaxed_in": "r²SCAN", "starting_structure": "a calculated one from the Open Quantum Materials Database"}, "values": {"filled_shells": {"Ba 5p": {"electrons_per_atom": 6.0, "centre_eV": -14.06, "lower_mark_eV": -14.2, "upper_mark_eV": -13.8}, "Ge 4s": {"electrons_per_atom": 1.7, "centre_eV": -8.18, "lower_mark_eV": -8.8, "upper_mark_eV": -5.8}, "Ge 4p": {"electrons_per_atom": 4.4, "centre_eV": -1.89, "lower_mark_eV": -3.6, "upper_mark_eV": -0.8}}, "states_at_the_fermi_level_per_eV_per_atom": 0.051, "mean_states_per_eV_per_atom_in_ranges_from_the_fermi_level": {"−1.5 to 0 eV": 0.48, "−0.3 to 0 eV": 0.069, "0 to 0.3 eV": 0.037, "0 to 1.5 eV": 0.45}, "shares_at_the_fermi_level_percent": {"Ge 4p": 58, "Ba 5d": 21, "Sr 4d": 13, "the rest": 8}, "states_at_the_fermi_level_per_eV_per_atom_of_its_element": {"Ba 5d": 0.064, "Sr 4d": 0.04, "Ge 4s": 0.0, "Ge 4p": 0.09}}, "ground_state": {"method": "r²SCAN", "program": "our DFT code", "energy_above_hull_meV_per_atom": 8, "magnetic_order": "none"}, "notes_on_the_results": {"notes": ["Within 1.5 eV of the Fermi level the density of states, per eV and atom and averaged over about 0.1 eV, is highest (1.24) at +0.85 eV. It stays above half of that from +0.68 to +1.08 eV. Within 1.5 eV of the Fermi level it is lowest (0.035) at +0.15 eV."]}, "run_times": {"this_property": ["Our DFT code, r²SCAN single point with density of states, 2 runs (6 atoms, 320 k-points, 1,764-point k-mesh for the density of states): 69 to 70 s each on 4 vCPUs (AMD EPYC).", "Of these, the runs added for the analysis of the shells (methods run: r²SCAN) used 4.6 vCPU-minutes.", "Of these, the runs added for the analysis of the Fermi level (methods run: r²SCAN) used 4.7 vCPU-minutes.", "A calculation may also rest on runs that weren't added for it."]}}